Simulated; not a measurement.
{"formula": "BaAgAsS3", "space_group": "C2/m", "property": "dielectric response", "method": {"name": "r²SCAN perturbation theory for the field, and r²SCAN+rVV10 finite displacements for the vibrations, at 0 K", "program": "dft", "known_error": "In our tests against measurements, in r²SCAN, electronic permittivities over 5, in transition metals' compounds, were typically 16% too high (12 crystals)."}, "notes": ["In our tests on crystals that have gaps under 1.5 eV and no Pb or Bi, the electronic permittivity was up to 40% off.", "The indices and the reflectance, at normal incidence, hold well below the gap and above the vibrations, and the polarisability is by Clausius and Mossotti's relation. A single permittivity is a mean over directions, and the single index and the reflectance follow from the mean electronic permittivity. The principal indices are listed lowest first, and the birefringence is their spread.", "Tensors have x along a and y in the plane of a and b, and a Born tensor is that of the atom at its site's listed position, with a row for each direction of the field. An element's sites are numbered in the structure's order.", "The listed frequencies are harmonic, at Γ and transverse, with each degenerate set given once, and a negative one is imaginary. Stability away from Γ wasn't calculated.", "The remaining notes are on the crystal's structure and ground state.", "r²SCAN+rVV10 puts Cu's and Ag's filled d levels too high, so such a compound's gap is typically 0.6 to 1.1 eV too narrow, and can close."], "caution": "Some of these results are doubtful; see the notes after them.", "values": {"static_permittivity": null, "electronic_permittivity": 6.44, "ionic_permittivity": null, "refractive_index": 2.54, "principal_refractive_indices": [2.46, 2.499, 2.651], "birefringence": 0.191, "reflectance_below_the_gap": 0.189, "electronic_polarisability_Å3_per_formula_unit": 23.0, "static_permittivity_tensor": null, "electronic_permittivity_tensor": [[6.54, 0, 0.49], [0, 6.24, 0], [0.49, 0, 6.54]], "born_charges_e": [{"site": "Ag", "mean": 1.1, "tensor": [[1.5, 0, 0.13], [0, 0.95, 0], [0.13, 0, 0.84]]}, {"site": "Ba", "mean": 2.99, "tensor": [[3.16, 0, 0.24], [0, 2.89, 0], [-0.11, 0, 2.93]]}, {"site": "As", "mean": 1.87, "tensor": [[1.36, 0, 1.82], [0, 1.92, 0], [0.8, 0, 2.32]]}, {"site": "S1", "mean": -1.88, "tensor": [[-1.62, 0, -1.53], [0, -0.9, 0], [-0.31, 0, -3.13]]}, {"site": "S2", "mean": -2.04, "tensor": [[-2.2, 0.35, -0.33], [0.64, -2.43, 0.14], [-0.26, 0.24, -1.48]]}], "infrared_active_frequencies_cm-1": [-12, 45, 58, 64, 93, 122, 125, 191, 198, 217, 230, 241, 289, 317, 397], "permittivity_that_each_adds": null, "other_optical_frequencies_cm-1": [8, 39, 41, 65, 68, 83, 86, 106, 126, 157, 190, 194, 228, 236, 251, 296, 306, 409], "highest_polar_longitudinal_frequency_cm-1": 426}, "structure": {"cell": {"a": 10.312, "b": 7.366, "c": 8.525, "beta": 112.69}, "sites": [["Ag", "4g", 0, 0.1975, 0], ["Ba", "4i", 0.2067, 0, 0.6695], ["As", "4i", 0.404, 0, 0.3109], ["S", "4i", 0.242, 0, 0.0547], ["S", "8j", 0.0412, 0.2549, 0.303]], "relaxed_in": "r²SCAN+rVV10", "starting_structure": "a calculated one from the Alexandria database"}, "ground_state": {"method": "r²SCAN+rVV10", "program": "dft", "energy_above_hull_meV_per_atom": 61, "magnetic_order": "none"}, "notes_on_the_results": {"notes": ["The least direct gap is only 1.44 eV in r²SCAN+rVV10, whose gaps are usually too narrow, so the electronic permittivity and the figures that grow with it may be too large. In our tests r²SCAN's ε∞ was 7% above measurement in GaAs, but 29% in Cu₂O, whose band edge has d states.", "The static permittivity is too unsure to count as a result. A polar vibration, at 12i cm⁻¹, is too near zero to tell whether the crystal would distort, since for such a vibration a real frequency under 20 cm⁻¹ can't be told from an imaginary one. From the electrons and the real vibrations alone, the static permittivity would be 14.7 along b, and from 11.0 to 21.3 in the plane of a and c, with a mean of 15.7. That leaves out a polar vibration that came out imaginary or at zero, so a real crystal's value may be far higher for a field along that vibration's dipole.", "The lowest optical vibration's kinetic energy is 48% Ba, 33% S and 17% Ag, and the highest one's 77% S and 23% As.", "By site, the lowest vibration's kinetic energy is 48% Ba, 25% S1 and 17% Ag.", "The structure's symmetry forbids piezoelectricity."]}, "run_times": {"this_property": ["r²SCAN+rVV10 finite-difference Γ-point phonons with their ground state (12 atoms, 75 k-points): 2.6 min on 16 vCPUs (Intel Xeon).", "r²SCAN DFPT permittivity and Born charges with their ground state (12 atoms, 75 k-points, further k-points of its own for the field's response): 53 s on 16 vCPUs (Intel Xeon).", "Together these used 56 vCPU-minutes."]}}